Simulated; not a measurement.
{"series": "Crystals of M2(C12H18N2O2)(Me)4 (C12H18N2O2 is CC([O-])=CC(C)=NCCN=C(C)C=C(C)[O-]; Me is [CH3-])", "what_changes": "the metal M, or the crystal's form", "about": "These values are gathered from the members' own records, and the series may have further members that aren't given here. A pair of members is compared in the methods that have both. The methods disagree on it if two put it in opposite orders, each by more than any stated margin, and it's otherwise too close to tell if one is within that margin. Signs are counted likewise. A percentage is null where the mean size is within the margin. Agreement between methods doesn't show that they're right.", "quantities": [{"quantity": "the static energy of sublimation, in kJ/mol", "methods_and_checks": ["Plane-wave PAW DFT in VASP 6.6.1, at 520 eV, without spin–orbit coupling. rev-vdW-DF2 relaxed the crystal, with its cell and in its starting symmetry unless a mode at Γ proved clearly unstable, and the free molecule. r²SCAN-D4, r²SCAN+rVV10 and, in all but the dearest crystals, PBE0-D4 are single points on those structures. The compound is taken to stay this crystal and to evaporate whole: melting, other crystal forms, the loss of a ligand and decomposition weren't calculated, so a value doesn't show that it can be sublimed. In a check against measurements, rev-vdW-DF2 met our marks for enthalpies and temperatures, but missed our mark for changes between like compounds. They're mostly halides, carbonyls, cyclopentadienyls and β-diketonates, with no amide or alkoxide. Some vibrations, single points and gases' shapes were redone after its first scores. On 69 measured crystals the enthalpy's mean error was 13% in rev-vdW-DF2, 13% in r²SCAN-D4, 19% in r²SCAN+rVV10 and 11% in PBE0-D4, with biases of +8%, +3%, +17% and +3%. Part of that is the measurements', as two of one compound differ by 13% on average, in the 39 that have several. In rev-vdW-DF2 the change between 92 like pairs was off by 14 kJ/mol (81% of its mean size), with the right sign in 40 of the 53 changes of 10 kJ/mol or more. On 29, the kelvins at which a measured pressure is reached were off by 8%, 12%, 8% and 12%, in that order of methods, and the pressures by a mean 1.0, 1.6, 1.0 and 1.7 powers of ten. For the 16 metal-organics, hypothetical packings included, log10 of the calculated pressure over the measured one averaged +1.2, +1.9, +0.1 and +2.4, and 9 M(acac)3's entropies of sublimation were 12 to 20% too high, which r²SCAN+rVV10's high enthalpies offset. Hypothetical packings were off by 24% in 25 enthalpies and 15% in 6 temperatures, in rev-vdW-DF2. The worst temperature, ZrBr4's, was off by -44%."], "members": [{"member": "Al2(C12H18N2O2)(Me)4 in P-1, COD 7019431", "note": "Free Al2(C12H18N2O2)(Me)4 has 1 mode under 15 cm⁻¹ in size. Unless it's only a group's turning, such a mode swings too far in the harmonic model, and each may overstate the pressure two to four times.", "rev-vdW-DF2": 163.1, "r²SCAN-D4": 150.4, "r²SCAN+rVV10": 169.0, "PBE0-D4": 141.4}, {"member": "Ga2(C12H18N2O2)(Me)4 in P-1, hypothetical, packed as its analogue in COD 7019431", "rev-vdW-DF2": 151.2, "r²SCAN-D4": 145.9, "r²SCAN+rVV10": 160.1, "PBE0-D4": 143.0}], "agreement": {"margin": 2.0, "all methods": {"on_each_member's_sign": {"agree": 2, "disagree": 0}, "on_each_pair's_order": {"agree": 0, "disagree": 0, "too_close_to_tell": 1}}, "r²SCAN-D4 against rev-vdW-DF2": {"on_each_member's_sign": {"agree": 2, "disagree": 0}, "on_each_pair's_order": {"agree": 1, "disagree": 0}, "mean_difference": -9.0, "mean_absolute_difference_as_percent_of_the_mean_size": 5.7, "mean_absolute_difference_in_changes_between_members_as_percent_of_their_mean_size": 62.2}, "r²SCAN+rVV10 against rev-vdW-DF2": {"on_each_member's_sign": {"agree": 2, "disagree": 0}, "on_each_pair's_order": {"agree": 1, "disagree": 0}, "mean_difference": 7.4, "mean_absolute_difference_as_percent_of_the_mean_size": 4.7, "mean_absolute_difference_in_changes_between_members_as_percent_of_their_mean_size": 25.2}, "PBE0-D4 against rev-vdW-DF2": {"on_each_member's_sign": {"agree": 2, "disagree": 0}, "on_each_pair's_order": {"agree": 0, "disagree": 0, "too_close_to_tell": 1}, "mean_difference": -14.9, "mean_absolute_difference_as_percent_of_the_mean_size": 9.5, "mean_absolute_difference_in_changes_between_members_as_percent_of_their_mean_size": 113.4}}}, {"quantity": "the temperature at which the crystal's vapour pressure is 133 Pa, in K", "methods_and_checks": ["Plane-wave PAW DFT in VASP 6.6.1, at 520 eV, without spin–orbit coupling. rev-vdW-DF2 relaxed the crystal, with its cell and in its starting symmetry unless a mode at Γ proved clearly unstable, and the free molecule. r²SCAN-D4, r²SCAN+rVV10 and, in all but the dearest crystals, PBE0-D4 are single points on those structures. The compound is taken to stay this crystal and to evaporate whole: melting, other crystal forms, the loss of a ligand and decomposition weren't calculated, so a value doesn't show that it can be sublimed. Every method shares rev-vdW-DF2's harmonic vibrations. The crystal has no thermal expansion or disorder, which overstates the entropy of sublimation and the pressure. The gas is ideal, with one conformer and any mirror image. Above its melting point the real pressure is the liquid's, which is lower. In a check against measurements, rev-vdW-DF2 met our marks for enthalpies and temperatures, but missed our mark for changes between like compounds. They're mostly halides, carbonyls, cyclopentadienyls and β-diketonates, with no amide or alkoxide. Some vibrations, single points and gases' shapes were redone after its first scores. On 69 measured crystals the enthalpy's mean error was 13% in rev-vdW-DF2, 13% in r²SCAN-D4, 19% in r²SCAN+rVV10 and 11% in PBE0-D4, with biases of +8%, +3%, +17% and +3%. Part of that is the measurements', as two of one compound differ by 13% on average, in the 39 that have several. In rev-vdW-DF2 the change between 92 like pairs was off by 14 kJ/mol (81% of its mean size), with the right sign in 40 of the 53 changes of 10 kJ/mol or more. On 29, the kelvins at which a measured pressure is reached were off by 8%, 12%, 8% and 12%, in that order of methods, and the pressures by a mean 1.0, 1.6, 1.0 and 1.7 powers of ten. For the 16 metal-organics, hypothetical packings included, log10 of the calculated pressure over the measured one averaged +1.2, +1.9, +0.1 and +2.4, and 9 M(acac)3's entropies of sublimation were 12 to 20% too high, which r²SCAN+rVV10's high enthalpies offset. Hypothetical packings were off by 24% in 25 enthalpies and 15% in 6 temperatures, in rev-vdW-DF2. The worst temperature, ZrBr4's, was off by -44%."], "members": [{"member": "Al2(C12H18N2O2)(Me)4 in P-1, COD 7019431", "note": "Free Al2(C12H18N2O2)(Me)4 has 1 mode under 15 cm⁻¹ in size. Unless it's only a group's turning, such a mode swings too far in the harmonic model, and each may overstate the pressure two to four times.", "rev-vdW-DF2": 461.0, "r²SCAN-D4": 423.0, "r²SCAN+rVV10": 478.0, "PBE0-D4": 397.0}, {"member": "Ga2(C12H18N2O2)(Me)4 in P-1, hypothetical, packed as its analogue in COD 7019431", "rev-vdW-DF2": 454.0, "r²SCAN-D4": 437.0, "r²SCAN+rVV10": 482.0, "PBE0-D4": 428.0}], "agreement": {"margin": 5.0, "all methods": {"on_each_member's_sign": {"agree": 2, "disagree": 0}, "on_each_pair's_order": {"agree": 0, "disagree": 1}}, "r²SCAN-D4 against rev-vdW-DF2": {"on_each_member's_sign": {"agree": 2, "disagree": 0}, "on_each_pair's_order": {"agree": 0, "disagree": 1}, "mean_difference": -27.5, "mean_absolute_difference_as_percent_of_the_mean_size": 6.0, "mean_absolute_difference_in_changes_between_members_as_percent_of_their_mean_size": 300.0}, "r²SCAN+rVV10 against rev-vdW-DF2": {"on_each_member's_sign": {"agree": 2, "disagree": 0}, "on_each_pair's_order": {"agree": 0, "disagree": 0, "too_close_to_tell": 1}, "mean_difference": 22.5, "mean_absolute_difference_as_percent_of_the_mean_size": 4.9, "mean_absolute_difference_in_changes_between_members_as_percent_of_their_mean_size": 157.1}, "PBE0-D4 against rev-vdW-DF2": {"on_each_member's_sign": {"agree": 2, "disagree": 0}, "on_each_pair's_order": {"agree": 0, "disagree": 1}, "mean_difference": -45.0, "mean_absolute_difference_as_percent_of_the_mean_size": 9.8, "mean_absolute_difference_in_changes_between_members_as_percent_of_their_mean_size": 542.9}}}]}